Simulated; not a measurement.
{"material": "amorphous P₀.₅Ti₀.₅O₁.₉₃N₀.₂₁ on GaN", "family": "amorphous insulators on GaN and silicon carbide", "design": {"channel": "GaN", "host": "Ti", "guest": "P", "share": 0.5, "nitrogen": 0.1}, "what": "one periodic stack of amorphous P₀.₅Ti₀.₅O₁.₉₃N₀.₂₁ and GaN(0001), with two interfaces", "formula": "Ga120Ti18H18N128O78P18", "method": "Quenched from the melt with the learned potential PET-MAD, and partly relaxed in r²SCAN with the channel's inner planes held. The barriers use this stack's line-up, HSE06 edges for the channel, and dielectric-dependent PBE0 edges for the vibrating glass. The channel is two mirrored halves, whose backs are capped with hydrogen and face each other across a gap.", "check_against_measurements": {"summary": "Barriers for holes were compared with 18 photoemission values from three groups, mostly of simple oxides on GaN. A change of insulator within one group's values was 0.63 eV off, against 1.03 eV for predicting no change, but among the metal oxides alone it was hardly better than predicting no change. Barriers for electrons failed the same check (1.6 eV off, no better than no change), and oxynitrides, the interface's own dipole and the other properties are unchecked.", "properties": {"barrier for holes": {"bar": "missed, with an error in a change of 0.63 eV, where 0.5 was allowed and predicting no change gives 1.03", "least_change_taken_as_resolved": "0.65 eV"}}, "failed": {"barrier for electrons": "an error in a change of 1.63 eV, against a bar of 0.50 and 1.60 for predicting no change"}}, "known_limit": "Against 12 measured cases on GaN and SiC, ten of this method's conduction edges were within about 0.8 eV, as often high as low. MgO's was about 3 eV too low, and that of an oxide of Al and Ti 1.5 eV too high. So a change in the barrier for electrons between insulators was no better than predicting none.", "caveats": ["By our own rule, a cell is partly crystallised if its cations' strongest Bragg peak is over half a perfect crystal's. Glassy ones have 0.15 to 0.4 of it, and some lie between.", "The hybrid's gaps of these glasses can miss those of real films by about 2 eV either way. Silica's is 9.9 eV against a measured 8.9 (Afanas'ev and Stesmans, 2000), and MgO's barriers on GaN are 2.3 eV for holes and 0.1 for electrons, against a measured 1.2 and 2.8 (Supardan and colleagues, 2019)."], "against_photoemission": "This very pair wasn't compared. In the check's TiO₂ on GaN, the insulator's conduction edge over the channel's valence edge is 0.53 eV above one group's measured value, and the barrier for holes is 0.34 eV above one group's measured value. Nitrogen moves the valence edge, and this design may miss by another amount.", "quench_ps": 14.1, "partly_crystallised": false, "strongest_bragg_peak_of_the_cations": 0.209, "barriers_ev": {"electrons": 1.337, "holes": 1.051}, "r2scan_gap_at_one_k_point_ev": 0.486, "largest_force_left_ev_angstrom": 0.134, "structure_from_learned_potential": {"lattice_angstrom": [[9.567, 5.524, 0.0], [-9.567, 5.524, 0.0], [0.0, 0.0, 48.944]], "sites_fractional": [["Ga", 0.0066, 0.5013, 0.5725], ["Ga", 0.1699, 0.8351, 0.5704], ["Ga", 0.0064, 0.0017, 0.5721], ["Ga", 0.173, 0.3367, 0.5722], ["Ga", 0.343, 0.6754, 0.5739], ["Ga", 0.3436, 0.1682, 0.5749], ["Ga", 0.5042, 0.4959, 0.5741], ["Ga", 0.671, 0.8342, 0.5723], ["Ga", 0.5098, 0.0048, 0.5723], ["Ga", 0.6748, 0.34, 0.5738], ["Ga", 0.8416, 0.6695, 0.5732], ["Ga", 0.8423, 0.174, 0.5742], ["N", 0.1741, 0.6686, 0.5604], ["N", 0.341, 0.0025, 0.5605], ["N", 0.1761, 0.1695, 0.5612], ["N", 0.341, 0.5063, 0.5615], ["N", 0.5068, 0.8372, 0.5588], ["N", 0.5023, 0.3322, 0.5591], ["N", 0.6707, 0.6657, 0.5614], ["N", 0.8386, 0.0041, 0.5613], ["N", 0.6757, 0.1719, 0.5606], ["N", 0.8432, 0.5055, 0.5599], ["N", 0.0033, 0.8358, 0.5579], ["N", 0.006, 0.335, 0.5587], ["Ga", 0.1676, 0.6663, 0.5202], ["Ga", 0.3349, 0.0014, 0.5203], ["Ga", 0.1687, 0.1671, 0.5207], ["Ga", 0.3349, 0.5014, 0.5208], ["Ga", 0.5004, 0.8336, 0.5197], ["Ga", 0.5001, 0.3329, 0.5202], ["Ga", 0.667, 0.6658, 0.5207], ["Ga", 0.834, 0.0011, 0.5206], ["Ga", 0.6684, 0.1681, 0.5206], ["Ga", 0.8343, 0.5006, 0.5203], ["Ga", 0.9996, 0.8332, 0.5192], ["Ga", 0.0002, 0.3332, 0.5198], ["N", 0.0, 0.5, 0.5071], ["N", 0.1667, 0.8333, 0.5071], ["N", 0.0, 0.0, 0.5071], ["N", 0.1667, 0.3333, 0.5071], ["N", 0.3333, 0.6667, 0.5071], ["N", 0.3333, 0.1667, 0.5071], ["N", 0.5, 0.5, 0.5071], ["N", 0.6667, 0.8333, 0.5071], ["N", 0.5, 0.0, 0.5071], ["N", 0.6667, 0.3333, 0.5071], ["N", 0.8333, 0.6667, 0.5071], ["N", 0.8333, 0.1667, 0.5071], ["Ga", 0.0, 0.5, 0.4671], ["Ga", 0.1667, 0.8333, 0.4671], ["Ga", 0.0, 0.0, 0.4671], ["Ga", 0.1667, 0.3333, 0.4671], ["Ga", 0.3333, 0.6667, 0.4671], ["Ga", 0.3333, 0.1667, 0.4671], ["Ga", 0.5, 0.5, 0.4671], ["Ga", 0.6667, 0.8333, 0.4671], ["Ga", 0.5, 0.0, 0.4671], ["Ga", 0.6667, 0.3333, 0.4671], ["Ga", 0.8333, 0.6667, 0.4671], ["Ga", 0.8333, 0.1667, 0.4671], ["N", 0.1667, 0.6667, 0.454], ["N", 0.3333, 1.0, 0.454], ["N", 0.1667, 0.1667, 0.454], ["N", 0.3333, 0.5, 0.454], ["N", 0.5, 0.8333, 0.454], ["N", 0.5, 0.3333, 0.454], ["N", 0.6667, 0.6667, 0.454], ["N", 0.8333, 1.0, 0.454], ["N", 0.6667, 0.1667, 0.454], ["N", 0.8333, 0.5, 0.454], ["N", 0.0, 0.8333, 0.454], ["N", 1.0, 0.3333, 0.454], ["Ga", 0.1667, 0.6667, 0.4141], ["Ga", 0.3333, 1.0, 0.4141], ["Ga", 0.1667, 0.1667, 0.4141], ["Ga", 0.3333, 0.5, 0.4141], ["Ga", 0.5, 0.8333, 0.4141], ["Ga", 0.5, 0.3333, 0.4141], ["Ga", 0.6667, 0.6667, 0.4141], ["Ga", 0.8333, 1.0, 0.4141], ["Ga", 0.6667, 0.1667, 0.4141], ["Ga", 0.8333, 0.5, 0.4141], ["Ga", 0.0, 0.8333, 0.4141], ["Ga", 1.0, 0.3333, 0.4141], ["N", 0.0, 0.5, 0.401], ["N", 0.1667, 0.8333, 0.401], ["N", 0.0, 0.0, 0.401], ["N", 0.1667, 0.3333, 0.401], ["N", 0.3333, 0.6667, 0.401], ["N", 0.3333, 0.1667, 0.401], ["N", 0.5, 0.5, 0.401], ["N", 0.6667, 0.8333, 0.401], ["N", 0.5, 0.0, 0.401], ["N", 0.6667, 0.3333, 0.401], ["N", 0.8333, 0.6667, 0.401], ["N", 0.8333, 0.1667, 0.401], ["Ga", 0.0, 0.5, 0.361], ["Ga", 0.1667, 0.8333, 0.361], ["Ga", 0.0, 0.0, 0.361], ["Ga", 0.1667, 0.3333, 0.361], ["Ga", 0.3333, 0.6667, 0.361], ["Ga", 0.3333, 0.1667, 0.361], ["Ga", 0.5, 0.5, 0.361], ["Ga", 0.6667, 0.8333, 0.361], ["Ga", 0.5, 0.0, 0.361], ["Ga", 0.6667, 0.3333, 0.361], ["Ga", 0.8333, 0.6667, 0.361], ["Ga", 0.8333, 0.1667, 0.361], ["N", 0.1667, 0.6667, 0.3479], ["N", 0.3333, 1.0, 0.3479], ["N", 0.1667, 0.1667, 0.3479], ["N", 0.3333, 0.5, 0.3479], ["N", 0.5, 0.8333, 0.3479], ["N", 0.5, 0.3333, 0.3479], ["N", 0.6667, 0.6667, 0.3479], ["N", 0.8333, 1.0, 0.3479], ["N", 0.6667, 0.1667, 0.3479], ["N", 0.8333, 0.5, 0.3479], ["N", 0.0, 0.8333, 0.3479], ["N", 1.0, 0.3333, 0.3479], ["H", 0.3333, 1.0, 0.3271], ["H", 0.1667, 0.1667, 0.3271], ["H", 0.3333, 0.5, 0.3271], ["H", 0.5, 0.8333, 0.3271], ["H", 0.6667, 0.6667, 0.3271], ["H", 0.6667, 0.1667, 0.3271], ["H", 0.8333, 0.5, 0.3271], ["H", 0.0, 0.8333, 0.3271], ["H", 1.0, 0.3333, 0.3271], ["Ga", 0.9975, 0.5009, 0.0071], ["Ga", 0.1607, 0.83, 0.9997], ["Ga", 0.9946, 0.0023, 0.9992], ["Ga", 0.1583, 0.3313, 0.0006], ["Ga", 0.3295, 0.664, 0.9989], ["Ga", 0.3304, 0.1719, 0.0], ["Ga", 0.496, 0.4993, 0.0006], ["Ga", 0.6646, 0.8335, 0.0014], ["Ga", 0.4949, 0.9972, 0.0022], ["Ga", 0.6681, 0.3369, 0.0003], ["Ga", 0.8316, 0.671, 0.9994], ["Ga", 0.8222, 0.1621, 0.9981], ["N", 0.1658, 0.6665, 0.0143], ["N", 0.327, 0.0008, 0.0119], ["N", 0.1624, 0.1658, 0.0133], ["N", 0.3276, 0.4974, 0.0128], ["N", 0.4946, 0.8291, 0.0134], ["N", 0.5, 0.3339, 0.0129], ["N", 0.6627, 0.6642, 0.0132], ["N", 0.8309, 0.0024, 0.0137], ["N", 0.6607, 0.1679, 0.0135], ["N", 0.8325, 0.5052, 0.0137], ["N", 0.9983, 0.8372, 0.0125], ["N", 0.9888, 0.3294, 0.0134], ["Ga", 0.1685, 0.6682, 0.054], ["Ga", 0.3322, 0.0005, 0.0527], ["Ga", 0.1658, 0.1658, 0.053], ["Ga", 0.3327, 0.4999, 0.0528], ["Ga", 0.4995, 0.8322, 0.0532], ["Ga", 0.5, 0.3332, 0.053], ["Ga", 0.6663, 0.6663, 0.053], ["Ga", 0.8337, 0.0008, 0.053], ["Ga", 0.6669, 0.1672, 0.0531], ["Ga", 0.8318, 0.5009, 0.0539], ["Ga", 0.9998, 0.8343, 0.0526], ["Ga", 0.9982, 0.3308, 0.0536], ["N", 0.0, 0.5, 0.0661], ["N", 0.1667, 0.8333, 0.0661], ["N", 0.0, 0.0, 0.0661], ["N", 0.1667, 0.3333, 0.0661], ["N", 0.3333, 0.6667, 0.0661], ["N", 0.3333, 0.1667, 0.0661], ["N", 0.5, 0.5, 0.0661], ["N", 0.6667, 0.8333, 0.0661], ["N", 0.5, 0.0, 0.0661], ["N", 0.6667, 0.3333, 0.0661], ["N", 0.8333, 0.6667, 0.0661], ["N", 0.8333, 0.1667, 0.0661], ["Ga", 0.0, 0.5, 0.1061], ["Ga", 0.1667, 0.8333, 0.1061], ["Ga", 0.0, 0.0, 0.1061], ["Ga", 0.1667, 0.3333, 0.1061], ["Ga", 0.3333, 0.6667, 0.1061], ["Ga", 0.3333, 0.1667, 0.1061], ["Ga", 0.5, 0.5, 0.1061], ["Ga", 0.6667, 0.8333, 0.1061], ["Ga", 0.5, 0.0, 0.1061], ["Ga", 0.6667, 0.3333, 0.1061], ["Ga", 0.8333, 0.6667, 0.1061], ["Ga", 0.8333, 0.1667, 0.1061], ["N", 0.1667, 0.6667, 0.1192], ["N", 0.3333, 1.0, 0.1192], ["N", 0.1667, 0.1667, 0.1192], ["N", 0.3333, 0.5, 0.1192], ["N", 0.5, 0.8333, 0.1192], ["N", 0.5, 0.3333, 0.1192], ["N", 0.6667, 0.6667, 0.1192], ["N", 0.8333, 1.0, 0.1192], ["N", 0.6667, 0.1667, 0.1192], ["N", 0.8333, 0.5, 0.1192], ["N", 0.0, 0.8333, 0.1192], ["N", 1.0, 0.3333, 0.1192], ["Ga", 0.1667, 0.6667, 0.1592], ["Ga", 0.3333, 1.0, 0.1592], ["Ga", 0.1667, 0.1667, 0.1592], ["Ga", 0.3333, 0.5, 0.1592], ["Ga", 0.5, 0.8333, 0.1592], ["Ga", 0.5, 0.3333, 0.1592], ["Ga", 0.6667, 0.6667, 0.1592], ["Ga", 0.8333, 1.0, 0.1592], ["Ga", 0.6667, 0.1667, 0.1592], ["Ga", 0.8333, 0.5, 0.1592], ["Ga", 0.0, 0.8333, 0.1592], ["Ga", 1.0, 0.3333, 0.1592], ["N", 0.0, 0.5, 0.1723], ["N", 0.1667, 0.8333, 0.1723], ["N", 0.0, 0.0, 0.1723], ["N", 0.1667, 0.3333, 0.1723], ["N", 0.3333, 0.6667, 0.1723], ["N", 0.3333, 0.1667, 0.1723], ["N", 0.5, 0.5, 0.1723], ["N", 0.6667, 0.8333, 0.1723], ["N", 0.5, 0.0, 0.1723], ["N", 0.6667, 0.3333, 0.1723], ["N", 0.8333, 0.6667, 0.1723], ["N", 0.8333, 0.1667, 0.1723], ["Ga", 0.0, 0.5, 0.2123], ["Ga", 0.1667, 0.8333, 0.2123], ["Ga", 0.0, 0.0, 0.2123], ["Ga", 0.1667, 0.3333, 0.2123], ["Ga", 0.3333, 0.6667, 0.2123], ["Ga", 0.3333, 0.1667, 0.2123], ["Ga", 0.5, 0.5, 0.2123], ["Ga", 0.6667, 0.8333, 0.2123], ["Ga", 0.5, 0.0, 0.2123], ["Ga", 0.6667, 0.3333, 0.2123], ["Ga", 0.8333, 0.6667, 0.2123], ["Ga", 0.8333, 0.1667, 0.2123], ["N", 0.1667, 0.6667, 0.2253], ["N", 0.3333, 1.0, 0.2253], ["N", 0.1667, 0.1667, 0.2253], ["N", 0.3333, 0.5, 0.2253], ["N", 0.5, 0.8333, 0.2253], ["N", 0.5, 0.3333, 0.2253], ["N", 0.6667, 0.6667, 0.2253], ["N", 0.8333, 1.0, 0.2253], ["N", 0.6667, 0.1667, 0.2253], ["N", 0.8333, 0.5, 0.2253], ["N", 0.0, 0.8333, 0.2253], ["N", 1.0, 0.3333, 0.2253], ["H", 0.3333, 1.0, 0.2462], ["H", 0.1667, 0.1667, 0.2462], ["H", 0.3333, 0.5, 0.2462], ["H", 0.5, 0.8333, 0.2462], ["H", 0.6667, 0.6667, 0.2462], ["H", 0.6667, 0.1667, 0.2462], ["H", 0.8333, 0.5, 0.2462], ["H", 0.0, 0.8333, 0.2462], ["H", 1.0, 0.3333, 0.2462], ["O", 0.3214, 0.217, 0.9627], ["O", 0.7088, 0.2183, 0.8236], ["O", 0.3537, 0.5704, 0.6541], ["Ti", 0.9567, 0.1741, 0.8768], ["P", 0.6205, 0.0593, 0.9473], ["Ti", 0.6531, 0.1212, 0.8933], ["O", 0.0429, 0.3615, 0.6519], ["N", 0.771, 0.78, 0.7707], ["Ti", 0.3771, 0.5861, 0.7868], ["O", 0.2573, 0.2194, 0.726], ["O", 0.4681, 0.6896, 0.7022], ["O", 0.7822, 0.543, 0.9123], ["P", 0.8526, 0.8049, 0.7426], ["P", 0.4424, 0.3236, 0.7989], ["N", 0.4377, 0.2085, 0.8194], ["O", 0.9579, 0.1422, 0.9164], ["O", 0.0184, 0.9792, 0.6093], ["Ti", 0.486, 0.8176, 0.7293], ["O", 0.5592, 0.7342, 0.8004], ["O", 0.2856, 0.3536, 0.9274], ["O", 0.4875, 0.9764, 0.9644], ["O", 0.1594, 0.6352, 0.6737], ["O", 0.6426, 0.833, 0.61], ["N", 0.7639, 0.6897, 0.7207], ["P", 0.8695, 0.3078, 0.8295], ["O", 0.0384, 0.8542, 0.6495], ["O", 0.9372, 0.366, 0.8004], ["P", 0.1767, 0.0731, 0.8837], ["P", 0.0234, 0.3469, 0.6206], ["P", 0.6296, 0.776, 0.772], ["O", 0.5364, 0.9929, 0.6102], ["O", 0.8816, 0.715, 0.61], ["O", 0.5657, 0.1098, 0.6637], ["O", 0.0457, 0.3629, 0.8841], ["O", 0.0455, 0.5382, 0.9234], ["O", 0.3088, 0.1865, 0.8688], ["Ti", 0.105, 0.1885, 0.9391], ["Ti", 0.8893, 0.0178, 0.6956], ["P", 0.019, 0.846, 0.6191], ["N", 0.5454, 0.8627, 0.6544], ["O", 0.4815, 0.448, 0.6111], ["O", 0.6322, 0.9759, 0.922], ["Ti", 0.9697, 0.47, 0.8896], ["O", 0.2919, 0.9269, 0.658], ["P", 0.3274, 0.8661, 0.7991], ["O", 0.8507, 0.5042, 0.7732], ["O", 0.6878, 0.837, 0.9646], ["O", 0.1349, 0.4513, 0.7136], ["O", 0.0401, 0.7958, 0.9126], ["O", 0.1447, 0.7793, 0.9638], ["N", 0.6706, 0.3666, 0.6103], ["O", 0.7789, 0.3142, 0.8994], ["O", 0.3817, 0.7323, 0.6112], ["Ti", 0.3939, 0.1126, 0.6542], ["O", 0.7666, 0.0759, 0.8764], ["O", 0.1003, 0.2963, 0.9654], ["O", 0.3927, 0.183, 0.6134], ["Ti", 0.861, 0.7169, 0.9272], ["O", 0.91, 0.6637, 0.6824], ["O", 0.4758, 0.9921, 0.7901], ["O", 0.6264, 0.8999, 0.7573], ["O", 0.8863, 0.2148, 0.612], ["O", 0.1746, 0.087, 0.9142], ["Ti", 0.6828, 0.3699, 0.9284], ["O", 0.3368, 0.8083, 0.7411], ["P", 0.8622, 0.3789, 0.773], ["Ti", 0.3667, 0.0698, 0.8505], ["Ti", 0.1258, 0.7811, 0.6739], ["P", 0.231, 0.2238, 0.6966], ["O", 0.8446, 0.6875, 0.9626], ["O", 0.2664, 0.804, 0.9077], ["O", 0.9594, 0.3631, 0.7508], ["O", 0.4805, 0.4817, 0.9628], ["O", 0.533, 0.3156, 0.776], ["O", 0.5051, 0.3458, 0.925], ["Ti", 0.1962, 0.6911, 0.9406], ["Ti", 0.1534, 0.8011, 0.7429], ["O", 0.0269, 0.4801, 0.6097], ["O", 0.2985, 0.6467, 0.962], ["O", 0.8445, 0.8566, 0.6795], ["O", 0.7246, 0.2377, 0.7702], ["O", 0.0671, 0.1387, 0.6894], ["O", 0.9331, 0.2199, 0.8384], ["P", 0.108, 0.4882, 0.7414], ["O", 0.803, 0.8361, 0.9165], ["O", 0.169, 0.8555, 0.7082], ["O", 0.5865, 0.1579, 0.9294], ["O", 0.1498, 0.3378, 0.6096], ["O", 0.762, 0.0674, 0.6791], ["O", 0.7107, 0.3755, 0.9637], ["O", 0.6585, 0.6199, 0.6725], ["O", 0.0714, 0.6628, 0.8744], ["P", 0.7971, 0.6985, 0.6892], ["O", 0.2193, 0.8697, 0.7804], ["O", 0.8836, 0.9541, 0.7302], ["O", 0.0503, 0.0748, 0.8702], ["O", 0.2733, 0.3659, 0.6837], ["O", 0.5387, 0.9565, 0.703], ["P", 0.3996, 0.3532, 0.9444], ["O", 0.5109, 0.322, 0.6525], ["Ti", 0.8031, 0.961, 0.9411], ["P", 0.5311, 0.3453, 0.6217], ["P", 0.5232, 0.8556, 0.6209], ["O", 0.5117, 0.0913, 0.8703], ["O", 0.3211, 0.7248, 0.7992], ["P", 0.6027, 0.0031, 0.6742], ["O", 0.4918, 0.6529, 0.7556], ["O", 0.3127, 0.9077, 0.8285], ["O", 0.1466, 0.8407, 0.6072], ["O", 0.2133, 0.5032, 0.7632], ["O", 0.0803, 0.6109, 0.7411], ["O", 0.8965, 0.4231, 0.8492], ["O", 0.9812, 0.018, 0.9608], ["P", 0.1433, 0.798, 0.8912], ["Ti", 0.578, 0.1802, 0.7954], ["N", 0.1922, 0.9394, 0.8735], ["Ti", 0.1924, 0.4856, 0.6743], ["Ti", 0.5184, 0.6731, 0.6694], ["O", 0.2891, 0.1459, 0.6787], ["N", 0.767, 0.119, 0.9615], ["O", 0.997, 0.8214, 0.7494], ["N", 0.3866, 0.4251, 0.8001]]}, "structure_after_r2scan": {"lattice_angstrom": [[9.567, 5.524, 0.0], [-9.567, 5.524, 0.0], [0.0, 0.0, 48.944]], "sites_fractional": [["Ga", 0.0056, 0.5, 0.5727], ["Ga", 0.1684, 0.8333, 0.571], ["Ga", 0.0059, 0.0009, 0.5721], ["Ga", 0.1718, 0.3356, 0.5723], ["Ga", 0.3423, 0.6737, 0.5738], ["Ga", 0.3424, 0.1669, 0.5747], ["Ga", 0.5027, 0.4938, 0.5744], ["Ga", 0.6702, 0.8333, 0.5724], ["Ga", 0.5084, 0.0033, 0.5727], ["Ga", 0.6733, 0.3388, 0.5742], ["Ga", 0.8399, 0.6686, 0.5734], ["Ga", 0.841, 0.1724, 0.5741], ["N", 0.1734, 0.6675, 0.5606], ["N", 0.3393, 0.0006, 0.5607], ["N", 0.1752, 0.1689, 0.5611], ["N", 0.3401, 0.5048, 0.5615], ["N", 0.5059, 0.8365, 0.5588], ["N", 0.5015, 0.3311, 0.559], ["N", 0.6692, 0.6644, 0.5614], ["N", 0.8381, 0.0029, 0.5612], ["N", 0.6743, 0.1703, 0.5608], ["N", 0.8423, 0.5047, 0.5602], ["N", 0.0028, 0.8348, 0.558], ["N", 0.0051, 0.3341, 0.5587], ["Ga", 0.1675, 0.6662, 0.5204], ["Ga", 0.3347, 0.0011, 0.5205], ["Ga", 0.1687, 0.1672, 0.5207], ["Ga", 0.3348, 0.5011, 0.5209], ["Ga", 0.5004, 0.8337, 0.5198], ["Ga", 0.5, 0.3328, 0.5202], ["Ga", 0.6668, 0.6656, 0.5209], ["Ga", 0.8339, 0.001, 0.5207], ["Ga", 0.6681, 0.1678, 0.5208], ["Ga", 0.8343, 0.5006, 0.5205], ["Ga", 0.9996, 0.833, 0.5194], ["Ga", 0.0001, 0.3332, 0.5198], ["N", 0.0, 0.5, 0.5071], ["N", 0.1667, 0.8333, 0.5071], ["N", 0.0, 0.0, 0.5071], ["N", 0.1667, 0.3333, 0.5071], ["N", 0.3333, 0.6667, 0.5071], ["N", 0.3333, 0.1667, 0.5071], ["N", 0.5, 0.5, 0.5071], ["N", 0.6667, 0.8333, 0.5071], ["N", 0.5, 0.0, 0.5071], ["N", 0.6667, 0.3333, 0.5071], ["N", 0.8333, 0.6667, 0.5071], ["N", 0.8333, 0.1667, 0.5071], ["Ga", 0.0, 0.5, 0.4671], ["Ga", 0.1667, 0.8333, 0.4671], ["Ga", 0.0, 0.0, 0.4671], ["Ga", 0.1667, 0.3333, 0.4671], ["Ga", 0.3333, 0.6667, 0.4671], ["Ga", 0.3333, 0.1667, 0.4671], ["Ga", 0.5, 0.5, 0.4671], ["Ga", 0.6667, 0.8333, 0.4671], ["Ga", 0.5, 0.0, 0.4671], ["Ga", 0.6667, 0.3333, 0.4671], ["Ga", 0.8333, 0.6667, 0.4671], ["Ga", 0.8333, 0.1667, 0.4671], ["N", 0.1667, 0.6667, 0.454], ["N", 0.3333, 1.0, 0.454], ["N", 0.1667, 0.1667, 0.454], ["N", 0.3333, 0.5, 0.454], ["N", 0.5, 0.8333, 0.454], ["N", 0.5, 0.3333, 0.454], ["N", 0.6667, 0.6667, 0.454], ["N", 0.8333, 1.0, 0.454], ["N", 0.6667, 0.1667, 0.454], ["N", 0.8333, 0.5, 0.454], ["N", 0.0, 0.8333, 0.454], ["N", 1.0, 0.3333, 0.454], ["Ga", 0.1667, 0.6667, 0.4141], ["Ga", 0.3333, 1.0, 0.4141], ["Ga", 0.1667, 0.1667, 0.4141], ["Ga", 0.3333, 0.5, 0.4141], ["Ga", 0.5, 0.8333, 0.4141], ["Ga", 0.5, 0.3333, 0.4141], ["Ga", 0.6667, 0.6667, 0.4141], ["Ga", 0.8333, 1.0, 0.4141], ["Ga", 0.6667, 0.1667, 0.4141], ["Ga", 0.8333, 0.5, 0.4141], ["Ga", 0.0, 0.8333, 0.4141], ["Ga", 1.0, 0.3333, 0.4141], ["N", 0.0, 0.5, 0.401], ["N", 0.1667, 0.8333, 0.401], ["N", 0.0, 0.0, 0.401], ["N", 0.1667, 0.3333, 0.401], ["N", 0.3333, 0.6667, 0.401], ["N", 0.3333, 0.1667, 0.401], ["N", 0.5, 0.5, 0.401], ["N", 0.6667, 0.8333, 0.401], ["N", 0.5, 0.0, 0.401], ["N", 0.6667, 0.3333, 0.401], ["N", 0.8333, 0.6667, 0.401], ["N", 0.8333, 0.1667, 0.401], ["Ga", 0.0, 0.5, 0.361], ["Ga", 0.1667, 0.8333, 0.361], ["Ga", 0.0, 0.0, 0.361], ["Ga", 0.1667, 0.3333, 0.361], ["Ga", 0.3333, 0.6667, 0.361], ["Ga", 0.3333, 0.1667, 0.361], ["Ga", 0.5, 0.5, 0.361], ["Ga", 0.6667, 0.8333, 0.361], ["Ga", 0.5, 0.0, 0.361], ["Ga", 0.6667, 0.3333, 0.361], ["Ga", 0.8333, 0.6667, 0.361], ["Ga", 0.8333, 0.1667, 0.361], ["N", 0.1667, 0.6667, 0.3479], ["N", 0.3333, 1.0, 0.3479], ["N", 0.1667, 0.1667, 0.3479], ["N", 0.3333, 0.5, 0.3479], ["N", 0.5, 0.8333, 0.3479], ["N", 0.5, 0.3333, 0.3479], ["N", 0.6667, 0.6667, 0.3479], ["N", 0.8333, 1.0, 0.3479], ["N", 0.6667, 0.1667, 0.3479], ["N", 0.8333, 0.5, 0.3479], ["N", 0.0, 0.8333, 0.3479], ["N", 1.0, 0.3333, 0.3479], ["H", 0.3333, 1.0, 0.3271], ["H", 0.1667, 0.1667, 0.3271], ["H", 0.3333, 0.5, 0.3271], ["H", 0.5, 0.8333, 0.3271], ["H", 0.6667, 0.6667, 0.3271], ["H", 0.6667, 0.1667, 0.3271], ["H", 0.8333, 0.5, 0.3271], ["H", 0.0, 0.8333, 0.3271], ["H", 1.0, 0.3333, 0.3271], ["Ga", 0.9969, 0.5006, 0.0066], ["Ga", 0.1594, 0.8283, 0.9994], ["Ga", 0.9934, 0.0015, 0.9988], ["Ga", 0.1572, 0.3305, 0.0003], ["Ga", 0.3279, 0.663, 0.9985], ["Ga", 0.3299, 0.1707, 0.0001], ["Ga", 0.4949, 0.4981, 0.0002], ["Ga", 0.6633, 0.8323, 0.0011], ["Ga", 0.494, 0.9961, 0.0021], ["Ga", 0.6669, 0.336, 0.0002], ["Ga", 0.8302, 0.6698, 0.9992], ["Ga", 0.8209, 0.1611, 0.9977], ["N", 0.1653, 0.666, 0.0143], ["N", 0.3261, 0.9995, 0.0118], ["N", 0.1617, 0.165, 0.0131], ["N", 0.3269, 0.4967, 0.0126], ["N", 0.4935, 0.828, 0.0133], ["N", 0.4991, 0.3334, 0.013], ["N", 0.6613, 0.663, 0.0131], ["N", 0.8299, 0.0015, 0.0136], ["N", 0.6595, 0.1669, 0.0135], ["N", 0.8315, 0.5044, 0.0136], ["N", 0.997, 0.8363, 0.0124], ["N", 0.9879, 0.3289, 0.0133], ["Ga", 0.1684, 0.6681, 0.0539], ["Ga", 0.332, 0.0003, 0.0526], ["Ga", 0.1655, 0.1657, 0.0528], ["Ga", 0.3326, 0.4999, 0.0526], ["Ga", 0.4993, 0.832, 0.0531], ["Ga", 0.5, 0.3334, 0.0529], ["Ga", 0.666, 0.6661, 0.0529], ["Ga", 0.8335, 0.0006, 0.0528], ["Ga", 0.6666, 0.167, 0.053], ["Ga", 0.8318, 0.5009, 0.0537], ["Ga", 0.9996, 0.8344, 0.0524], ["Ga", 0.998, 0.3308, 0.0535], ["N", 0.0, 0.5, 0.0661], ["N", 0.1667, 0.8333, 0.0661], ["N", 0.0, 0.0, 0.0661], ["N", 0.1667, 0.3333, 0.0661], ["N", 0.3333, 0.6667, 0.0661], ["N", 0.3333, 0.1667, 0.0661], ["N", 0.5, 0.5, 0.0661], ["N", 0.6667, 0.8333, 0.0661], ["N", 0.5, 0.0, 0.0661], ["N", 0.6667, 0.3333, 0.0661], ["N", 0.8333, 0.6667, 0.0661], ["N", 0.8333, 0.1667, 0.0661], ["Ga", 0.0, 0.5, 0.1061], ["Ga", 0.1667, 0.8333, 0.1061], ["Ga", 0.0, 0.0, 0.1061], ["Ga", 0.1667, 0.3333, 0.1061], ["Ga", 0.3333, 0.6667, 0.1061], ["Ga", 0.3333, 0.1667, 0.1061], ["Ga", 0.5, 0.5, 0.1061], ["Ga", 0.6667, 0.8333, 0.1061], ["Ga", 0.5, 0.0, 0.1061], ["Ga", 0.6667, 0.3333, 0.1061], ["Ga", 0.8333, 0.6667, 0.1061], ["Ga", 0.8333, 0.1667, 0.1061], ["N", 0.1667, 0.6667, 0.1192], ["N", 0.3333, 1.0, 0.1192], ["N", 0.1667, 0.1667, 0.1192], ["N", 0.3333, 0.5, 0.1192], ["N", 0.5, 0.8333, 0.1192], ["N", 0.5, 0.3333, 0.1192], ["N", 0.6667, 0.6667, 0.1192], ["N", 0.8333, 1.0, 0.1192], ["N", 0.6667, 0.1667, 0.1192], ["N", 0.8333, 0.5, 0.1192], ["N", 0.0, 0.8333, 0.1192], ["N", 1.0, 0.3333, 0.1192], ["Ga", 0.1667, 0.6667, 0.1592], ["Ga", 0.3333, 1.0, 0.1592], ["Ga", 0.1667, 0.1667, 0.1592], ["Ga", 0.3333, 0.5, 0.1592], ["Ga", 0.5, 0.8333, 0.1592], ["Ga", 0.5, 0.3333, 0.1592], ["Ga", 0.6667, 0.6667, 0.1592], ["Ga", 0.8333, 1.0, 0.1592], ["Ga", 0.6667, 0.1667, 0.1592], ["Ga", 0.8333, 0.5, 0.1592], ["Ga", 0.0, 0.8333, 0.1592], ["Ga", 1.0, 0.3333, 0.1592], ["N", 0.0, 0.5, 0.1723], ["N", 0.1667, 0.8333, 0.1723], ["N", 0.0, 0.0, 0.1723], ["N", 0.1667, 0.3333, 0.1723], ["N", 0.3333, 0.6667, 0.1723], ["N", 0.3333, 0.1667, 0.1723], ["N", 0.5, 0.5, 0.1723], ["N", 0.6667, 0.8333, 0.1723], ["N", 0.5, 0.0, 0.1723], ["N", 0.6667, 0.3333, 0.1723], ["N", 0.8333, 0.6667, 0.1723], ["N", 0.8333, 0.1667, 0.1723], ["Ga", 0.0, 0.5, 0.2123], ["Ga", 0.1667, 0.8333, 0.2123], ["Ga", 0.0, 0.0, 0.2123], ["Ga", 0.1667, 0.3333, 0.2123], ["Ga", 0.3333, 0.6667, 0.2123], ["Ga", 0.3333, 0.1667, 0.2123], ["Ga", 0.5, 0.5, 0.2123], ["Ga", 0.6667, 0.8333, 0.2123], ["Ga", 0.5, 0.0, 0.2123], ["Ga", 0.6667, 0.3333, 0.2123], ["Ga", 0.8333, 0.6667, 0.2123], ["Ga", 0.8333, 0.1667, 0.2123], ["N", 0.1667, 0.6667, 0.2253], ["N", 0.3333, 1.0, 0.2253], ["N", 0.1667, 0.1667, 0.2253], ["N", 0.3333, 0.5, 0.2253], ["N", 0.5, 0.8333, 0.2253], ["N", 0.5, 0.3333, 0.2253], ["N", 0.6667, 0.6667, 0.2253], ["N", 0.8333, 1.0, 0.2253], ["N", 0.6667, 0.1667, 0.2253], ["N", 0.8333, 0.5, 0.2253], ["N", 0.0, 0.8333, 0.2253], ["N", 1.0, 0.3333, 0.2253], ["H", 0.3333, 1.0, 0.2462], ["H", 0.1667, 0.1667, 0.2462], ["H", 0.3333, 0.5, 0.2462], ["H", 0.5, 0.8333, 0.2462], ["H", 0.6667, 0.6667, 0.2462], ["H", 0.6667, 0.1667, 0.2462], ["H", 0.8333, 0.5, 0.2462], ["H", 0.0, 0.8333, 0.2462], ["H", 1.0, 0.3333, 0.2462], ["O", 0.3238, 0.2103, 0.9626], ["O", 0.6995, 0.2135, 0.8239], ["O", 0.3468, 0.5576, 0.6542], ["Ti", 0.9512, 0.1694, 0.876], ["P", 0.6179, 0.0559, 0.9473], ["Ti", 0.6472, 0.1136, 0.8931], ["O", 0.0357, 0.3543, 0.652], ["N", 0.7579, 0.7614, 0.7701], ["Ti", 0.3648, 0.5737, 0.787], ["O", 0.2341, 0.2063, 0.7274], ["O", 0.4617, 0.6772, 0.7021], ["O", 0.7739, 0.537, 0.9117], ["P", 0.8418, 0.787, 0.7421], ["P", 0.428, 0.3102, 0.7998], ["N", 0.423, 0.1932, 0.8198], ["O", 0.9514, 0.137, 0.9164], ["O", 0.0213, 0.9807, 0.6092], ["Ti", 0.4761, 0.8036, 0.7292], ["O", 0.5476, 0.7183, 0.8], ["O", 0.2804, 0.3452, 0.9276], ["O", 0.4854, 0.9725, 0.9645], ["O", 0.1547, 0.6285, 0.6733], ["O", 0.6428, 0.8337, 0.61], ["N", 0.7558, 0.6707, 0.7203], ["P", 0.8603, 0.3019, 0.8294], ["O", 0.0319, 0.854, 0.6499], ["O", 0.9262, 0.3593, 0.8004], ["P", 0.1695, 0.066, 0.8839], ["P", 0.0194, 0.3428, 0.6206], ["P", 0.6176, 0.7593, 0.7715], ["O", 0.5292, 0.9864, 0.6106], ["O", 0.8755, 0.7168, 0.6102], ["O", 0.5604, 0.1002, 0.6642], ["O", 0.0414, 0.358, 0.8837], ["O", 0.0355, 0.5309, 0.9236], ["O", 0.3029, 0.1786, 0.8696], ["Ti", 0.0978, 0.1828, 0.9387], ["Ti", 0.8812, 0.0021, 0.6951], ["P", 0.015, 0.845, 0.6194], ["N", 0.5396, 0.8536, 0.6546], ["O", 0.4781, 0.4432, 0.6112], ["O", 0.6286, 0.9706, 0.9223], ["Ti", 0.9619, 0.4621, 0.8891], ["O", 0.284, 0.921, 0.6576], ["P", 0.3169, 0.8546, 0.7998], ["O", 0.8364, 0.4913, 0.7723], ["O", 0.6819, 0.8318, 0.9644], ["O", 0.1254, 0.4424, 0.7138], ["O", 0.0329, 0.7868, 0.9133], ["O", 0.1362, 0.7724, 0.9639], ["N", 0.667, 0.3612, 0.6106], ["O", 0.7726, 0.3086, 0.8991], ["O", 0.3817, 0.7245, 0.6112], ["Ti", 0.3906, 0.1078, 0.6555], ["O", 0.7605, 0.0684, 0.8764], ["O", 0.0971, 0.2922, 0.9654], ["O", 0.3886, 0.1782, 0.6132], ["Ti", 0.8532, 0.7097, 0.927], ["O", 0.9007, 0.6521, 0.6807], ["O", 0.4665, 0.9805, 0.7912], ["O", 0.6155, 0.8848, 0.7575], ["O", 0.8833, 0.2105, 0.6117], ["O", 0.1639, 0.0789, 0.9144], ["Ti", 0.6786, 0.3646, 0.928], ["O", 0.3251, 0.7924, 0.7407], ["P", 0.8503, 0.3677, 0.7727], ["Ti", 0.3583, 0.0595, 0.8506], ["Ti", 0.1177, 0.7727, 0.6734], ["P", 0.2191, 0.2093, 0.6976], ["O", 0.837, 0.6817, 0.9624], ["O", 0.2586, 0.7955, 0.9076], ["O", 0.9492, 0.3518, 0.751], ["O", 0.476, 0.4755, 0.9625], ["O", 0.5233, 0.3058, 0.7773], ["O", 0.5009, 0.3403, 0.9245], ["Ti", 0.1864, 0.683, 0.9404], ["Ti", 0.1452, 0.7917, 0.7427], ["O", 0.0219, 0.4757, 0.6099], ["O", 0.2909, 0.6411, 0.9618], ["O", 0.822, 0.8371, 0.6791], ["O", 0.7142, 0.2247, 0.7703], ["O", 0.0604, 0.1117, 0.6875], ["O", 0.9251, 0.2147, 0.8383], ["P", 0.0969, 0.479, 0.7415], ["O", 0.7969, 0.8301, 0.9161], ["O", 0.1589, 0.8452, 0.7078], ["O", 0.5819, 0.1521, 0.9293], ["O", 0.1467, 0.3358, 0.6096], ["O", 0.7551, 0.0562, 0.6799], ["O", 0.7059, 0.37, 0.9634], ["O", 0.645, 0.5991, 0.6723], ["O", 0.0635, 0.6552, 0.8744], ["P", 0.7847, 0.6809, 0.6885], ["O", 0.2115, 0.8591, 0.7805], ["O", 0.8737, 0.9351, 0.7293], ["O", 0.0445, 0.0703, 0.8701], ["O", 0.2549, 0.3483, 0.6841], ["O", 0.5299, 0.9444, 0.7033], ["P", 0.3959, 0.3457, 0.9444], ["O", 0.5043, 0.3144, 0.6524], ["Ti", 0.7976, 0.9549, 0.9407], ["P", 0.5261, 0.3382, 0.6216], ["P", 0.5205, 0.8508, 0.621], ["O", 0.5054, 0.0806, 0.8702], ["O", 0.3119, 0.7142, 0.8001], ["P", 0.5962, 0.9927, 0.6748], ["O", 0.4796, 0.6372, 0.7554], ["O", 0.2993, 0.8955, 0.8291], ["O", 0.1386, 0.8316, 0.6078], ["O", 0.2023, 0.4946, 0.7635], ["O", 0.0681, 0.6003, 0.7411], ["O", 0.889, 0.4173, 0.8493], ["O", 0.9763, 0.0135, 0.9606], ["P", 0.1347, 0.7896, 0.8914], ["Ti", 0.5687, 0.1694, 0.7955], ["N", 0.1821, 0.9313, 0.8741], ["Ti", 0.185, 0.4765, 0.6746], ["Ti", 0.5119, 0.6623, 0.669], ["O", 0.2953, 0.1419, 0.682], ["N", 0.7649, 0.1165, 0.9612], ["O", 0.9864, 0.8056, 0.7496], ["N", 0.3721, 0.4117, 0.8007]]}, "definitions": "The barrier for holes is the channel's valence edge less the insulator's, and that for electrons is the insulator's conduction edge less the channel's. By our own rule, the glass's valence edge passes over one filled level for every 20 anions, which in oxides usually puts it 0.2 to 0.7 eV under the highest, and with nitrogen can put it further. Its conduction edge passes over up to as many empty levels that are spread over fewer than ten atoms.", "run_times": ["r²SCAN and HSE06 on the channel's crystal (4 atoms): 11 s on 16 vCPUs (Intel Xeon).", "melt, quench and vibrations of the glass with PET-MAD, 6 runs (107 atoms): 1,979 to 2,459 s each on 4 vCPUs (AMD EPYC).", "r²SCAN relaxation of the glass in the DFT code, 6 runs (107 atoms): 301 to 857 s each on 16 vCPUs (Intel Xeon).", "levels of the glass in the DFT code, once with HSE06 and twice with dielectric-dependent PBE0, 6 runs (107 atoms): 351 to 871 s each on 16 vCPUs (Intel Xeon).", "melt and quench of the insulator on the channel with PET-MAD, 10 runs (290 atoms): 789 to 1,749 s each on 16 vCPUs (AMD EPYC, Intel Xeon).", "r²SCAN relaxation of the stack in the DFT code, 10 runs (380 atoms): 482 to 1,601 s each on 16 vCPUs (Intel Xeon)."]}